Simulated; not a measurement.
{"formula": "LaRu2SiC", "space_group": "Cmcm", "property": "optical response and colour of a metal", "method": {"name": "r²SCAN", "program": "dft", "known_error": "In our tests on 21 metals, its reflectance near 633 nm missed the measured one by 4 percentage points in the median, but by 19 to 28 in copper, TiN and AuAl₂, and in an earlier test by 38 in VN."}, "notes": ["The spectrum is that of independent particles, without local fields or spin–orbit coupling. The free electrons' damping isn't calculated, but taken as 0.1 eV. The transitions between bands are smeared by 0.1 eV, and their lifetimes, which would smooth peaks and dips, are left out.", "A reflectance is a flat surface's at normal incidence, and the colour is that of its mirror reflection in daylight. They and ε are means over polarisations. The film is free-standing and has that mean ε, and the sunlight is AM1.5G. The sphere is far smaller than the wavelength, and a value for a range is a mean over photon energy.", "r²SCAN misplaces the f levels of La, so the transitions from or to them are unreliable.", "The lowest plasmon is taken as the first energy at which ε₁ rises through zero with an ε₂ under 2, or under 5 if that zero is sharp. The strongest peak of energy loss can lie far higher. Over 8 eV ε₁ often grazes zero, so the plasmon can be many eV wide, and another zero could have counted. Its energy hasn't been tested against measurement."], "structure": {"cell": {"a": 4.01, "b": 11.13, "c": 7.195}, "sites": [["La", "4c", 0, 0.4472, 0.25], ["Ru", "8f", 0, 0.1644, 0.0589], ["Si", "4c", 0, 0.7271, 0.25], ["C", "4a", 0, 0, 0]], "relaxed_in": "r²SCAN", "starting_structure": "a calculated one from the Alexandria database"}, "values": {"unscreened_plasma_energy_of_free_electrons_eV": 3.41, "least_unscreened_plasma_energy_over_polarisations_eV": 2.7, "polarisation_of_plasmon_and_onset": "along c", "lowest_plasmon_eV": 15.89, "interband_onset_eV": null, "reflectance_percent": {"450 nm": 48, "550 nm": 47, "633 nm": 50, "650 nm": 51}, "permittivity_at_633_nm": {"ε1": 2.4, "ε2": 19}, "interband_ε2": {"0.5 eV": 59, "0.75 eV": 30, "1 eV": 26, "1.25 eV": 24, "1.5 eV": 22, "2 eV": 19, "3 eV": 17, "5 eV": 8.1}, "colour_CIELAB": {"L*": 75, "a*": 3, "b*": 0, "C*": 3}, "sunlight_absorbed_by_an_opaque_piece_percent": 47, "daylight_through_a_10_nm_film_percent": 26, "width_of_hyperbolic_range_eV": 0.0, "absorption_of_a_small_sphere_in_water_um2_per_um3": {"400 to 700 nm": 13, "700 to 1350 nm": 6.2}, "mean_interband_ε2_from_800_to_2500_nm": 29}, "ground_state": {"method": "r²SCAN", "program": "dft", "energy_above_hull_meV_per_atom": 0, "magnetic_order": "none"}, "notes_on_the_results": {"notes": ["The free electrons' plasma energy is 3.41 eV (3.3 along a, 2.7 along b and 4.1 along c). The plasmon is given for light polarised along c, where the crystal conducts best. That polarisation's ε₁ first rises through zero at 1.25 eV, but with an ε₂ of 14 that is too damped to count as a plasmon. The lowest zero that is sharp, or has little loss, is the plasmon at 15.89 eV.", "For light polarised along c, the ε₂ of the transitions between bands is already over 1 at 0.3 eV, the lowest energy that is looked at, so no onset is given. A clear window, in which it stays under 1 just above the plasmon, is looked for only where the plasmon lies under 5 eV.", "At 633 nm, by axis, ε is 3.0 + 20i along a, 0.40 + 25i along b and 3.7 + 13i along c. Depending on the polarisation, it reflects 51% along a, 57% along b and 43% along c, a contrast of 14 points.", "The absorption of a small sphere of it in water has no strong, clear peak between 0.5 and 5 eV, but rises to 52 μm² per μm³ by 5 eV. The sphere's plasmon needs ε₁ near −3.5 and a small ε₂.", "From 6.59 eV to 8 eV, the highest that is looked at, ε₁ is negative for one polarisation and positive for another, and that is the widest of several such stretches. But to count as hyperbolic it has to be larger in size than ε₂ in both, and no such range is 0.05 eV wide. Within that stretch it comes nearest at 7.56 eV, where ε is 1.5 + 5.3i along a, −1.1 + 6.6i along b and −1.5 + 5.3i along c."]}, "run_times": {"this_property": ["r²SCAN single point with independent-particle optics (10 atoms, 384 k-points, 93 empty bands, k·p interpolation between the k-points): 41 min on 4 vCPUs (AMD EPYC)."]}}